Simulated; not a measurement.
{"formula": "MgZnTe2", "space_group": "Pmn2_1", "property": "second-order optical susceptibility", "method": {"name": "r²SCAN perturbation theory to third order, for the electrons at low frequency with the ions held, on the structure from r²SCAN+rVV10", "program": "The DFT code, with our own scripts for the figures over directions", "known_error": "In our tests on 17 crystals with gaps over 1.5 eV in r²SCAN, a main entry was typically 15% from the one measured with infrared light and at worst 3 times it, in NaNO₂, and small entries were far rougher."}, "notes": ["The response has local fields but no excitons, and keeps r²SCAN's own gap, which is about 2.4 eV on its k-mesh, though a mesh can miss the band edges.", "d is half of χ⁽²⁾, in Voigt's notation with x, y and z along a, b and c. Symmetry, and Kleinman's at low frequency, gives the entries that aren't listed, and all change sign in the inverted crystal.", "A powder's d is Kurtz and Perry's root mean square over orientations, which ignores phase matching. The largest d is a size, without its sign.", "Miller's ratio is the powder's d over the cube of the mean linear susceptibility.", "A direction in square brackets is a lattice vector's.", "The values leave out spin–orbit coupling.", "The remaining notes are on the crystal's structure and ground state.", "The gap in r²SCAN+rVV10 is typically 20 to 30% too narrow, by our tests.", "With spin–orbit coupling a gap in r²SCAN+rVV10 is usually too narrow, so it needn't be nearer the real one than the gap without."], "values": {"powder_d_pm_per_V": 22.0, "largest_d_with_pump_and_harmonic_polarised_alike_pm_per_V": 32.1, "light_polarised_for_that_d": "along [201]", "d_pm_per_V": {"d31": -27.6, "d32": 24.3, "d33": -1.21}, "refractive_indices_for_light_polarised": {"along a": 2.515, "along b": 2.481, "along c": 2.492}, "miller_ratio_pm_per_V": 0.154}, "structure": {"cell": {"a": 4.408, "b": 8.892, "c": 6.26}, "sites": [["Mg", "2a", 0, 0.1315, 0], ["Zn", "2a", 0, 0.6169, 0.0024], ["Te", "2a", 0, 0.3843, 0.2641], ["Te", "2a", 0, 0.8656, 0.2341]], "relaxed_in": "r²SCAN+rVV10", "starting_structure": "a calculated one from the Alexandria database"}, "ground_state": {"method": "r²SCAN+rVV10", "program": "dft", "energy_above_hull_meV_per_atom": 15, "magnetic_order": "none"}, "run_times": {"this_property": ["r²SCAN DFPT Raman tensors and χ⁽²⁾ with their ground state (8 atoms, 60 k-points, 350-point k-mesh for the density and further k-points of its own for the field's response): 13 min on 16 vCPUs (Intel Xeon)."]}}